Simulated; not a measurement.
{"formula": "CeAgPb", "space_group": "P6_3mc", "property": "magnetic ground state among collinear orders", "method": {"name": "r²SCAN", "program": "dft", "known_error": "On compounds of Ce, Yb and the actinides in our tests, it told rightly whether a magnet has a net moment or is an antiferromagnet in 29 of 41, and gave moments to 30 of 43 that have no magnetic order."}, "notes": ["The moments are spins alone, and a site's is that within a sphere whose radius is about 0.4 of its atom's shortest bond.", "The values with spin–orbit coupling rest on a further run, with no atom moved and the spins started along c. All the others leave it out.", "r²SCAN leaves the 4f electron of trivalent Ce at the Fermi level, which can make an insulator a metal. A partly filled 4f shell has several states in r²SCAN, and a calculation can end in one that is up to 0.1 eV per atom above the lowest.", "r²SCAN can give a metal moments that are too large, or that the real one lacks, and can choose the wrong order.", "The moment on Ce is the spin alone, without the orbital moment, which opposes the spin and is usually larger."], "caution": "Some of these results are doubtful; see the notes after them.", "values": {"magnetic_order": "antiferromagnetic", "kind_of_order_is_decided_in_this_method": false, "net_moment_μB_per_formula_unit": 0.0, "site_moments_μB": {"Ce": [1.08, -1.08]}, "with_spin_orbit": {"sizes_of_spin_moments_μB": {"Ce": 1.07}}, "without_it_on_the_same_k_points": {"sizes_of_spin_moments_μB": {"Ce": 1.08}}, "list_of_orders": [{"order": "the ground state's order (spins opposed in none of the Ce–Ce pairs at 3.90 Å and 2/3 at 4.88 Å)", "energy_meV_per_magnetic_atom": -214}, {"order": "spins opposed in half of the Ce–Ce pairs at 3.90 Å and 2/3 at 4.88 Å", "energy_meV_per_magnetic_atom": -204}, {"order": "spins opposed in all of the Ce–Ce pairs at 3.90 Å and 2/3 at 4.88 Å", "energy_meV_per_magnetic_atom": -198}, {"order": "spins opposed in all of the Ce–Ce pairs at 3.90 Å and none at 4.88 Å", "energy_meV_per_magnetic_atom": -198}, {"order": "parallel spins", "energy_meV_per_magnetic_atom": 0}]}, "structure": {"cell": {"a": 4.884, "c": 7.781}, "sites": [["Ce", "2a", 0, 0, 0], ["Ag", "2b", "1/3", "2/3", 0.1944], ["Pb", "2b", "1/3", "2/3", 0.7821]], "relaxed_in": "r²SCAN", "starting_structure": "a calculated one from the Materials Project"}, "ground_state": {"method": "r²SCAN", "program": "dft", "energy_above_hull_meV_per_atom": 0}, "notes_on_the_results": {"notes": ["By their coarse meshes of k-points, the list's energies can be several meV off.", "The magnetic order is undecided, since the states that were compared may fill their orbitals differently. The values are for the one that ends lowest. Spins are parallel out to 3.89 Å, and opposed in 2/3 of the Ce–Ce pairs at 4.88 Å and in 2/3 at 6.24 Å. The spins form alternating (100) layers, 4.2 Å apart.", "This is the lowest state found from seven collinear starts. The list's distances and energies, per Ce, are from rougher runs with fewer k-points, on the structure relaxed from parallel spins. With the two compared states relaxed and with the full k-points, this state lies 212 meV per Ce below parallel spins. The list leaves out further states, from −197 up.", "Started afresh as the opposed orders were, parallel spins lie at −198 meV per Ce too, with another filling of the orbitals. So the differences from parallel spins in the list aren't couplings of the spins, and the order is in doubt."]}}